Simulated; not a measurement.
{"formula": "Li5TaO5", "space_group": "C2/m", "property": "point defect", "of": {"defect": "Co on Li's site", "site": ["Li", "4i", 0.2856, 0, 0.1535]}, "method": {"name": "r²SCAN supercell at one k-point, searched from several starting structures in PBEsol, relaxed in VASP, given its energies by single points in our DFT code, corrected for its size, and set against HSE06's band edges", "program": "VASP 6.6.1 for the supercells' structures, with our DFT code for their energies, our DFT code for the band edges and the permittivity, and pydefect 0.10.1 for the correction", "known_error": "Twenty-nine levels of Ti to Cu, nearly all in tetrahedral semiconductors, were 0.2 eV from measured ones on average, but both in gaps of over 3.5 eV were 0.8 too high; formation energies were 0.5 eV off for Schottky and Frenkel pairs, nearly all in halides, and a like calculation of neutral oxygen vacancies was 0.8 eV off. All those tests but the oxygen vacancies' had VASP's energies for the supercells, and not our DFT code's. The cells weren't relaxed again in our DFT code, which would usually change the energies only slightly. A capture's relaxation and emission peak are more sensitive to that."}, "notes": ["The remaining notes are on the crystal's structure and ground state.", "In a wide-gap oxide of Ti, V, Nb, Ta, Mo or W, the gap in r²SCAN is typically 0 to 15% below the measured edge of absorption, by our tests."], "caution": "The crystal's structure or ground state is in some doubt; see the notes after the results.", "values": {"host_band_gap_eV": 5.37, "stable_charges": [4, 3, 2, 1, 0, -1, -2], "transition_levels": [{"charges": "+4/+3", "above_valence_band_eV": 0.46, "below_conduction_band_eV": 4.9}, {"charges": "+3/+2", "above_valence_band_eV": 1.02, "below_conduction_band_eV": 4.34}, {"charges": "+2/+1", "above_valence_band_eV": 2.09, "below_conduction_band_eV": 3.27}, {"charges": "+1/0", "above_valence_band_eV": 3.85, "below_conduction_band_eV": 1.52}, {"charges": "0/-1", "above_valence_band_eV": 4.59, "below_conduction_band_eV": 0.78}, {"charges": "-1/-2", "above_valence_band_eV": 5.0, "below_conduction_band_eV": 0.37}], "formation_energy_with_fermi_level_at_valence_band_top_eV": {"+4": null, "+3": -5.05, "+2": -4.03, "+1": -1.93, "0": 1.92, "-1": 6.5, "-2": 11.5}, "formation_energy_with_fermi_level_in_mid_gap_eV": 0.75, "growth_for_these_energies": {"favours_the_defect": "most", "chemical_potentials_from_elements_at_0_K_eV": {"Co": 0.0, "Li": -1.63}, "in_equilibrium_with": ["elemental Co", "solid Li₂O from the Materials Project", "solid LiCoO₂ from the Materials Project"]}, "unpaired_electrons": {"+4": 4, "+3": null, "+2": null, "+1": 3, "0": 2, "-1": 1, "-2": 0}, "capture_of_a_carrier": {"charge_before": 2, "captures": "electron", "zero_phonon_line_eV": 3.27, "relaxation_energy_eV": null, "mean_phonon_energy_meV": null, "huang_rhys_factor": null, "classical_barrier_to_nonradiative_capture_eV": null, "emission_peak_if_radiative_eV": null, "emission_width_at_300_K_eV": null}}, "structure": {"cell": {"a": 9.709, "b": 3.993, "c": 5.794, "beta": 108.64}, "sites": [["Li", "2a", 0, 0, 0], ["Li", "4i", 0.2856, 0, 0.1535], ["Li", "4i", 0.3081, 0, 0.6393], ["Ta", "2c", 0, 0, 0.5], ["O", "2d", 0, 0.5, 0.5], ["O", "4i", 0.1459, 0, 0.3265], ["O", "4i", 0.1569, 0, 0.8177]], "relaxed_in": "r²SCAN", "starting_structure": "a calculated one from the Materials Project"}, "ground_state": {"method": "r²SCAN", "program": "our DFT code", "energy_above_hull_meV_per_atom": 4, "magnetic_order": "none"}, "notes_on_the_results": {"notes": ["Charges from +4 to −2 were calculated, in a supercell of 88 atoms whose images lie 9.7 Å apart. There, at one mean-value k-point, away from Γ, VASP relaxed 39 defect structures with PBEsol, and then, with r²SCAN, the best at each charge that the defect held. A relaxation stops, often at its first step in the second functional, once it is predicted to gain under 4 meV more in the first or 8 meV in the second, and that gain is counted. One that runs out of steps may have up to 50 meV left. The size correction (after Kumagai and Oba) uses a static permittivity of 12 to 33 by axis. Of three sites it is on the one that is lowest at a charge of +2, by 0.29 and 0.33 eV in PBEsol. Its other charges were started only there, and on another site its levels may differ.", "Aligned by the mean electrostatic potential, HSE06's valence-band top lies 0.76 eV below r²SCAN's, and its conduction-band bottom 0.30 eV above r²SCAN's, whose gap is 4.31 eV with the supercell's settings. These values leave out spin–orbit coupling, which narrows the ground state's gap by 0.05 eV. Unless it is said below, a deep level stays put while those edges move, so its depth changes by that edge's shift.", "The formation energies and levels are from single points in our DFT code with r²SCAN, at the same k-point, on the structures that VASP relaxed: the perfect cell's and the defect's at charges of +4, +3, +2, +1, 0, −1 and −2. The elements' energies are our DFT code's too, as the chemical potentials are. The structures, the spins, the orbitals that decide which states count and the relaxation that follows a capture are VASP's. So are r²SCAN's own gap and band edges above, and the energy by which the perfect crystal traps a carrier, which therefore compares only roughly with the energies here.", "At a charge of +2, with four unpaired electrons and 77% of the atoms' spin on one Co, it has 4 O at 1.85 to 1.93 Å, where Li had 4 O at 1.93 to 2.07 Å. At a charge of +1, with three unpaired electrons and 89% of the atoms' spin on one Co, it has 5 O at 1.95 to 2.36 Å, where Li had 5 O at 1.93 to 2.39 Å. At a charge of +3, with three unpaired electrons and 76% of the atoms' spin on one Co, it has 5 O at 1.85 to 1.90 Å, where Li had 4 O at 1.93 to 2.07 Å. At a charge of +4, with four unpaired electrons and 63% of the atoms' spin on one Co, it has 5 O at 1.75 to 1.92 Å, where Li had 4 O at 1.93 to 2.07 Å. At a charge of 0, with two unpaired electrons and 90% of the atoms' spin on one Co, it has 5 O at 2.09 to 2.22 Å, where Li had 4 O at 1.93 to 2.07 Å, and lies 0.4 Å off the site.", "These energies put the crystal 4 meV per atom above its competing phases of other formulas, which is within the functional's error, so it is taken as level with them, which narrows the chemical potentials' range or fixes them.", "At a charge of +2 the defect can capture an electron from the conduction-band bottom, which frees 3.27 eV. The energy that the atoms then give to phonons is too sensitive to the small forces that were left on the initial structure, so it isn't given, and nor is what follows from it. Any error in HSE06's gap passes into these energies. Transitions within Co's own d or f shells weren't calculated. The electron is taken from its band's edge, though by this method it first traps itself in this crystal, by 0.42 eV, which would lower the zero-phonon line by as much.", "Where Co has a partly filled d or f shell, its levels are less sure, since r²SCAN misplaces such a shell. The spin isn't settled, since with five unpaired electrons the charge of +3 lies only about 0.12 eV higher than with three; and with two unpaired electrons the charge of +2 lies only about 0.06 eV higher than with four.", "O₂ is taken as no richer than at 1000 K and 1 bar, and all else is at 0 K. With the Fermi level near enough to the valence-band top its energy is below zero, so it would form until it had pushed the Fermi level back.", "The size correction reaches 2.0 eV, so the energy at a charge of +4 is less sure. The level (+4/+3) lies inside r²SCAN's own valence band, and would leave the gap if it moved with that edge to HSE06's. By this method, the last hole at a charge of +4 and +3 is bound hardly more deeply, if at all, than one that traps itself in the perfect crystal, which gains 0.81 eV with its self-interaction avoided. So it may belong or pass to the host, and those charges may not be stable. By this method, the last electron at a charge of −2 is bound hardly more deeply, if at all, than one that traps itself in the perfect crystal, which gains 0.42 eV with its self-interaction avoided. So it may belong or pass to the host, and that charge may not be stable. Its structure at a charge of −1 and −2 isn't described here, and may differ by bonds that are broken or made. Only the nearest neighbours are listed, so longer bonds may be left out. In such a compound of Ta, HSE06's gap may be too wide as well as too narrow, and the levels' depths err with it. The edges' error also passes into the formation energies of charged states, and of those with a shallow or localised carrier.", "At one or more charges, the potentials at the distant atoms, on which the correction for the supercell's size is aligned, disagree among themselves. So that correction is unusually uncertain there, and the values that it's likeliest to spoil aren't given.", "The remaining notes are on the crystal's structure and ground state.", "Learned potentials relaxed some other structures of this formula and put them higher, and DFT didn't calculate them, so one may still be lower."]}, "run_times": {"this_property": ["Our DFT code, r²SCAN single point, 9 runs: from 6 s (11 atoms, 100 k-points) to 57 s (88 atoms, 1 k-point, spin-polarised, charged cell) on 4 vCPUs, summing to 5.3 min.", "Our DFT code, HSE06 single point with band energies (11 atoms, 50 k-points, bands at 5 k-points): 25 s on 16 vCPUs (AMD EPYC).", "Our DFT code, r²SCAN single point with band energies (11 atoms, 240 k-points, bands at 4 k-points): 8 s on 4 vCPUs (AMD EPYC).", "Our DFT code, r²SCAN DFPT Γ-point phonons, permittivity and Born charges with their ground state (11 atoms, 100 k-points, further k-points of its own for the field's response): 19 s on 16 vCPUs (AMD EPYC).", "pydefect, finite-size charge corrections, 42 runs: 2 to 5 s each on 4 vCPUs, summing to 1.8 min.", "Its runs, timed or not, include those on the perfect crystal, and any on an element, but not those behind its hull of competing phases."]}}